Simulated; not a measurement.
{"formula": "Sr2Rh3Zn", "space_group": "R-3m", "property": "plasma frequency and Fermi velocity", "method": {"name": "r²SCAN", "program": "The DFT code and BoltzTraP2 26.3.1", "known_error": "In our tests on 28 metals, its plasma frequencies missed the measured ones by 13% in the median and were mostly too high, most of all in the magnets Fe and FeSn, at 1.7 and 2.6 times the measured."}, "notes": ["BoltzTraP2 interpolated the bands from 489 irreducible k-points. The sums over the Fermi surface are at 300 K, without spin–orbit coupling. The plasma frequency is Drude's, unscreened. All electrons are taken to have one mean free path λ, which isn't calculated. Correlations that make electrons heavier are left out."], "structure": {"cell": {"a": 5.583, "c": 12.713}, "sites": [["Sr", "6c", 0, 0, 0.3749], ["Rh", "9d", 0.5, 0, 0.5], ["Zn", "3a", 0, 0, 0]], "relaxed_in": "r²SCAN", "starting_structure": "a calculated one from the Alexandria database"}, "values": {"plasma_frequency_eV": 3.08, "rms_fermi_velocity_1e5_m_per_s": 3.83, "resistivity_times_mean_free_path_1e-16_ohm_m2": 21.3, "lowest_plasma_frequency_eV": 1.89, "highest_plasma_frequency_eV": 3.52, "resistivity_times_mean_free_path_along_best_axis_1e-16_ohm_m2": 16.5, "resistivity_times_mean_free_path_along_worst_axis_1e-16_ohm_m2": 51.0}, "ground_state": {"method": "r²SCAN", "program": "dft", "energy_above_hull_meV_per_atom": 0, "magnetic_order": "none"}, "notes_on_the_results": {"notes": ["The plasma frequency is 3.52 eV in the ab plane and 1.89 along c, with a root mean square of 3.08. On their own k-mesh, these sums have 0.47 states per eV and atom at the Fermi level.", "The resistivity times λ is 16.5 × 10⁻¹⁶ Ω m² in the ab plane and 51.0 along c, with a harmonic mean of 21.3."]}, "run_times": {"this_property": ["r²SCAN single point with band energies, 2 runs (6 atoms, 432 k-points): 16 s (bands at 77 k-points) and 27 s (bands at 231 k-points) on 4 vCPUs (AMD EPYC).", "r²SCAN single point with band energies, 3 runs (6 atoms, 432 k-points): from 9 s (bands at 320 k-points) to 21 s (bands at 489 k-points) on 16 vCPUs (AMD EPYC), summing to 47 s.", "BoltzTraP2, band interpolation and Boltzmann transport, 3 runs (6 atoms, 8 bands): from 5 s (77 irreducible k-points) to 8 s (489 irreducible k-points) on 4 vCPUs (AMD EPYC), summing to 21 s.", "Together these used 17 vCPU-minutes."]}}